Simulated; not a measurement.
{"formula": "MnSn2Cl6", "space_group": "P4_2/mnm", "property": "band gap", "method": {"name": "HSE06, without phonons or spin–orbit coupling, but for the values that name the coupling", "program": "dft", "known_error": "We have no test on such magnets, and in our tests on 44 magnetic insulators of 3d metals HSE06 missed the measured gap by 0.7 eV on average."}, "notes": ["Whether the gap is direct is judged in the zone of the magnetic cell, which is twice as large as the crystal's primitive cell and folds its bands.", "Excitations within a partly filled d shell can absorb light far below this gap.", "That is with the moments along c, and is only an estimate, since a magnet's band edges may be other states in the two methods.", "The remaining notes are on the crystal's structure and ground state.", "r²SCAN+U+rVV10 can choose the wrong magnetic order, or give one to a crystal that really has none."], "structure": {"cell": {"a": 6.416, "c": 12.293}, "sites": [["Mn", "2a", 0, 0, 0], ["Sn", "4e", 0, 0, 0.3337], ["Cl", "4f", 0.2804, 0.2804, 0], ["Cl", "8j", 0.3105, 0.3105, 0.3473]], "relaxed_in": "r²SCAN+U+rVV10 (U = 1.7 eV on Mn)", "starting_structure": "a calculated one from the Alexandria database"}, "values": {"band_gap_eV": 3.47, "gap_type": "indirect", "least_direct_gap_eV": 3.55, "band_gap_with_spin_orbit_eV": 3.41, "sizes_of_the_largest_moments_within_atomic_spheres_μB": {"Mn": 4.5}}, "ground_state": {"method": "r²SCAN+U+rVV10", "program": "dft", "energy_above_hull_meV_per_atom": 69, "band_gap_eV": 2.95, "band_gap_with_spin_orbit_eV": 2.89, "magnetic_order": "antiferromagnetic"}, "notes_on_the_results": {"notes": ["The gap with spin–orbit coupling is HSE06's, less the 0.06 eV that the coupling takes from the gap in r²SCAN+U+rVV10 on this structure."]}, "run_times": {"this_property": ["HSE06 single point with band energies (36 atoms, 4 k-points, bands at 7 k-points, spin-polarised): 2.2 min on 32 vCPUs (Intel Xeon)."]}}